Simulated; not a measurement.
{"formula": "RbCaF3", "space_group": "Pm-3m", "property": "the elastic constants, and the bulk, shear and Young's moduli", "method": {"name": "small strains, starting from the crystal as relaxed in r²SCAN+D4", "program": "our DFT code", "run_in": "r²SCAN+D4", "as_run": ["Our DFT code strained the relaxed crystal, in r²SCAN+D4."], "in_general": "The cell is strained slightly along each independent direction, its atoms are relaxed, and the elastic constants are read from the stresses, in the ground state's own method and magnetic order. The moduli are Hill's means for a dense polycrystal at 0 K. They say how a perfect crystal gives at first, and nothing of when it yields or breaks. Our DFT code, VASP or ABINIT gives the forces and stresses, and our own scripts fit the constants to them. Outside our DFT code they also relax the atoms, and they correct VASP's stress for its cutoff."}, "notes": ["Our DFT code strained the relaxed crystal, in r²SCAN+D4."], "structure": {"cell": {"a": 4.442}, "sites": [["Rb", "1a", 0, 0, 0], ["Ca", "1b", 0.5, 0.5, 0.5], ["F", "3c", 0, 0.5, 0.5]], "relaxed_in": "r²SCAN+D4", "starting_structure": "a measured one from the Crystallography Open Database"}, "values": {"bulk_modulus_in_GPa": 56, "shear_modulus_in_GPa": 30, "Young's_modulus_in_GPa": 76}, "notes_on_the_results": {"notes": ["Elastic constants in GPa (atoms relaxed under strains of about 1%): C₁₁ = 123, C₁₂ = 22.1, C₄₄ = 20.9.", "A polycrystal, by Hill's mean: bulk modulus 55.8 GPa, shear modulus 30.0 GPa, Young's modulus 76.4 GPa, Poisson's ratio 0.27.", "A scan of these strained cells with the program dftd4 found no sharp step in D4."]}, "run_times": {"this_calculation": ["Our DFT code, r²SCAN+D4 relaxation in a fixed cell for the elastic constants, 3 runs (5 atoms, 256 k-points, 1 step): 4 to 6 s each on 4 vCPUs (Intel Xeon), summing to 16 s.", "dftd4, D4 dispersion coefficients under strain (5 atoms): 1 s on 4 vCPUs (AMD EPYC).", "Together these used 68 vCPU-seconds."]}}